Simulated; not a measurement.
{"formula": "GdIn", "space_group": "Pmmm", "property": "Bader charges", "method": {"name": "r²SCAN, with Bader's analysis of the density", "program": "our DFT code", "known_error": "In our tests on over 100 crystals, our DFT code's and VASP's mean charges of an element differed by 0.01 e in the median, and by about 0.3 e at most, in perchlorates, where our DFT code's match a calculation with all the electrons."}, "notes": ["A Bader charge is not an oxidation state: in a salt it's usually smaller, and in an alloy it also counts how the atoms share the space.", "Our own script averages the atoms' charges, and gives any maximum of the density on a bond between two like atoms of a non-metal or metalloid to those atoms.", "Electrons between the atoms, as in an electride, count as an atom's unless the density has a maximum there.", "The remaining notes are on the crystal's structure and ground state.", "r²SCAN can choose the wrong magnetic order in a metal."], "structure": {"cell": {"a": 3.412, "b": 3.481, "c": 4.53}, "sites": [["Gd", "1a", 0, 0, 0], ["In", "1h", 0.5, 0.5, 0.5]], "relaxed_in": "r²SCAN", "starting_structure": "a calculated one from the Materials Project"}, "values": {"mean_charges_e": {"Gd": 1.14, "In": -1.14}, "mean_basin_volumes_Å3": {"Gd": 21.4, "In": 32.5}}, "ground_state": {"method": "r²SCAN", "program": "our DFT code", "energy_above_hull_meV_per_atom": 0, "magnetic_order": "antiferromagnetic"}, "notes_on_the_results": {"notes": ["The remaining notes are on the crystal's structure and ground state.", "The crystal's structure is within 0.1 Å of space group P4/mmm.", "The crystal's relaxation began in space group P4/mmm with 2 atoms in the primitive cell, and didn't keep that symmetry."]}, "run_times": {"this_property": ["Our DFT code, r²SCAN single point with Bader charges (4 atoms, 1,960 k-points, spin-polarised): 29 s on 16 vCPUs (AMD EPYC)."]}}